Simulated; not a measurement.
{"formula": "CaTeO4", "space_group": "Pbcn", "property": "dielectric response", "method": {"name": "r²SCAN perturbation theory, at 0 K", "program": "dft", "known_error": "In our tests against measurements, in r²SCAN, electronic permittivities of main-group and closed-shell compounds were typically 4% too high (65 crystals), and static ones under 20 were 4% off (85, mostly measured at room temperature)."}, "notes": ["The indices and the reflectance, at normal incidence, hold well below the gap and above the vibrations, and the polarisability is by Clausius and Mossotti's relation. A single permittivity is a mean over directions, and the single index and the reflectance follow from the mean electronic permittivity. The principal indices are listed lowest first, and the birefringence is their spread.", "Tensors have x along a and y in the plane of a and b, and a Born tensor is that of the atom at its site's listed position, with a row for each direction of the field. An element's sites are numbered in the structure's order.", "The listed frequencies are harmonic, at Γ and transverse, with each degenerate set given once. Stability away from Γ wasn't calculated.", "The values leave out spin–orbit coupling.", "The remaining notes are on the crystal's structure and ground state.", "The gap in r²SCAN is typically 20 to 30% too narrow, by our tests."], "caution": "The crystal's structure or ground state is in some doubt; see the notes after the results.", "values": {"static_permittivity": 9.09, "electronic_permittivity": 3.26, "ionic_permittivity": 5.83, "refractive_index": 1.81, "principal_refractive_indices": [1.719, 1.831, 1.864], "birefringence": 0.144, "reflectance_below_the_gap": 0.082, "electronic_polarisability_Å3_per_formula_unit": 8.52, "static_permittivity_tensor": [[7.23, 0, 0], [0, 8.23, 0], [0, 0, 11.8]], "electronic_permittivity_tensor": [[2.96, 0, 0], [0, 3.35, 0], [0, 0, 3.47]], "born_charges_e": [{"site": "Ca", "mean": 2.56, "tensor": [[2.63, 0, 0.29], [0, 2.71, 0], [0.19, 0, 2.34]]}, {"site": "Te", "mean": 4.61, "tensor": [[3.52, 0, -0.13], [0, 4.7, 0], [-0.21, 0, 5.61]]}, {"site": "O1", "mean": -1.84, "tensor": [[-1.43, 0.28, -0.22], [0.29, -1.76, -0.41], [-0.13, -0.59, -2.34]]}, {"site": "O2", "mean": -1.74, "tensor": [[-1.64, 0.29, 0.47], [0.23, -1.94, -0.19], [0.4, -0.02, -1.63]]}], "infrared_active_frequencies_cm-1": [61, 66, 148, 167, 186, 187, 235, 249, 252, 259, 287, 292, 353, 361, 380, 450, 502, 504, 556, 581, 582, 638, 723, 733, 761], "permittivity_that_each_adds": [0.01, 0.01, 0.82, 0.68, 0.06, 0.0, 0.4, 0.3, 0.46, 0.13, 0.16, 0.59, 0.13, 0.67, 0.2, 0.31, 0.11, 0.02, 0.11, 0.16, 0.17, 0.08, 0.12, 0.05, 0.07], "other_optical_frequencies_cm-1": [84, 86, 116, 147, 163, 166, 170, 202, 205, 205, 205, 211, 230, 232, 237, 274, 279, 279, 279, 303, 304, 330, 340, 375, 383, 393, 432, 450, 467, 534, 541, 545, 550, 584, 656, 659, 671, 684, 684, 725, 734, 791, 797, 798], "highest_polar_longitudinal_frequency_cm-1": 803}, "structure": {"cell": {"a": 5.233, "b": 12.689, "c": 5.005}, "sites": [["Ca", "4c", 0, 0.1697, 0.25], ["Te", "4c", 0, 0.4278, 0.25], ["O", "8d", 0.2021, 0.4559, 0.572], ["O", "8d", 0.2198, 0.327, 0.1159]], "relaxed_in": "r²SCAN", "starting_structure": "a calculated one from the Materials Project"}, "ground_state": {"method": "r²SCAN", "program": "dft", "energy_above_hull_meV_per_atom": 0, "magnetic_order": "none"}, "notes_on_the_results": {"notes": ["Of the 5.83 that the ions add to the mean permittivity, 0.82 comes from the vibration at 148 cm⁻¹ (kinetic energy 68% Ca and 22% O), 0.68 from that at 167 cm⁻¹ (54% Ca and 40% O) and 0.67 from that at 361 cm⁻¹ (79% O and 13% Te). The polar vibrations' mean frequency, weighted by what each adds and taken over inverse squares, is 235 cm⁻¹. That leaves out those under 148 cm⁻¹, which together add only 0.02.", "The lowest optical vibration's kinetic energy is 63% Te and 28% O, and the highest one's 88% O and 12% Te.", "The structure's symmetry forbids piezoelectricity.", "The remaining notes are on the crystal's structure and ground state.", "Learned potentials relaxed some other structures of this formula and put them higher, and DFT didn't calculate them, so one may still be lower."]}, "run_times": {"this_property": ["r²SCAN DFPT Γ-point phonons, permittivity and Born charges with their ground state (24 atoms, 32 k-points, further k-points of its own for the field's response): 62 s on 16 vCPUs (AMD EPYC)."]}}